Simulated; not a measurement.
{"subject": "Diffusion of one Si adatom on monolayer MoS₂", "series": ["Adatoms on monolayer MoS₂, in which the adatom changes", "Si adatoms on free-standing monolayers, in which the monolayer changes"], "substrate": "The cell has Mo₁₆S₃₂ and one adatom, in 12.69 × 12.69 Å at 60°, and is 18.6 Å high. The sheet is free-standing, with no atom held, and its unstrained r²SCAN+rVV10 lattice constant is 3.172 Å. The clean slab was relaxed in each semilocal method, also from one random shake, which found nothing lower by over 0.02 eV.", "method": {"r²SCAN+rVV10": "Plane-wave PAW in the DFT code, with a cutoff of 450 eV (the middle of a smooth one), 2 × 2 k-points centred on Γ, Gaussian smearing of 0.01 eV extrapolated to zero, and a dipole correction. Spin is collinear, with a free moment. Each site and saddle is converged to 0.03 eV/Å on DFT's own forces, and each saddle's DFT curvature along its path is negative or nearly zero, unless a doubt says otherwise. Forces had an SCF tolerance of 1e-6 eV an atom, which is looser than the default. Each energy had the default, and the program's search for lower electronic states.", "rev-vdW-DF2": "Converged in the same way at its own lattice constant (-0.1%), with a cutoff of 420 eV. r²SCAN+rVV10's points didn't give its barriers, so it had a search of its own, from those paths.", "PBEsol": "Converged in the same way at its own lattice constant (-1.0%), with a cutoff of 420 eV. r²SCAN+rVV10's points didn't give its barriers, so it had a search of its own, from those paths.", "HSE06+D3(BJ)": "Single points on r²SCAN+rVV10's structures, at 420 eV, with the search for lower electronic states. D3 has its published weights, under which its coefficients can jump along a path, so the barriers are HSE06's without it. Only each route's highest saddle was repeated.", "search": "The learned potential PET-MAD-S v1.6.0, corrected to this case's 25 r²SCAN+rVV10 points, proposed the structures. From 6 unlike places it found 2 sites and traced 2 paths between sites. Exchange with the surface's atoms isn't covered. Every energy here is DFT's, but which sites a saddle joins, and the stability of each point in other directions, rest on that corrected potential.", "left_out": "The energies have no zero-point or thermal part, and no spin–orbit coupling. The cell is neutral, and the surface has no defects but those named."}, "known_errors": ["Against 87 measured barriers on flat faces, mostly of metals, r²SCAN+rVV10's median error is 26% (0.08 eV), more often too high than too low, which misses our mark of 20%. Between cases that share an adatom or a substrate and differ by over 0.1 eV, it has the right order in 169 of 186 pairs, with a mean error of 47% of the mean difference. The measurements have errors too, and those of different laboratories sometimes differ severalfold. Only 9 of them aren't on metals (Ge(001), Si(001), TiO2(110), graphene), and there the median error is 31% (0.09 eV), or 26% in PBEsol.", "Against 26 measured adsorption energies of metal atoms, nearly all on metals, r²SCAN+rVV10's median error is 26% (0.53 eV; always guessing the measured median gives 15%), and it binds too strongly in 21. That misses our mark of 10%.", "A harder search from other starts, begun on another potential, was made for 10 random cases of this sort. It changed 1 of 8 barriers by over 0.03 eV (+0.03 eV), and 1 more had a value in only one of the searches. Rearranged structures are only met by chance, and it met one over 0.1 eV below the usual search's lowest in none of those cases. In one its lowest site was 0.4 eV (15%) higher.", "In 5 random cases on sheets, a wider cell changed barriers by a mean of 0.01 eV (2% of their mean size) and at most 0.02 eV, and adsorption energies by a mean of 0.03 eV (1% of their mean size) and at most 0.08 eV. In 1 case the larger cell gave no barrier."], "meanings": "An adsorption energy is from the clean slab and the free atom, and is negative where the atom binds. A barrier for hopping is the highest saddle on the lowest route that was found from the adatom's lowest site to a copy of it, less that site's energy. A structure counts as rearranged, and not as a site, if an atom of the slab has left its place, or if the adatom lies over 2 Å below where it would touch the slab from above (by covalent radii).", "doubts": ["Some of these results are doubtful; see the notes after them."], "energies_eV": {"barrier for hopping, in the easiest direction": {"r²SCAN+rVV10": 0.236, "rev-vdW-DF2": 0.203, "HSE06": 0.218}, "adsorption energy": {"r²SCAN+rVV10": -1.523, "rev-vdW-DF2": -1.531, "PBEsol": -1.775, "HSE06+D3(BJ)": -1.662}}, "not_found": ["PBEsol has no barrier for hopping in the easiest direction, as it didn't converge on a saddle at the top of the path."], "agreement_between_methods": ["The barrier for hopping spans 0.033 eV among these 3 methods, or 15% of their mean size.", "The adsorption energy spans 0.252 eV among these 4 methods, or 16% of their mean size.", "They agree on the sign of each energy that more than one of them gives."], "rates_per_second": {"about": "At 25, 100, 250 and 400 °C, for crossing one copy of that saddle from the site that its barrier counts from, by transition-state theory with no tunnelling or recrossing. Every method takes r²SCAN+rVV10's prefactors, which treat the adatom alone, on a held slab, as a quantum harmonic oscillator. The prefactors haven't been checked against measurements, and an error of 0.1 eV in a barrier changes a rate 49-fold at 25 °C and 5.6-fold at 400 °C.", "hopping, in the easiest direction": {"prefactor": "1.2e12, 1.1e12, 1.1e12, 1.1e12 (from vibrations of 1.7, 1.8 and 9.1 THz at the site, and 3.3 and 7.6 THz across the saddle)", "r²SCAN+rVV10": "1.2e8, 7.4e8, 6.0e9, 1.9e10", "rev-vdW-DF2": "4.3e8, 2.1e9, 1.3e10, 3.4e10", "HSE06": "2.4e8, 1.3e9, 9.0e9, 2.6e10", "fastest_over_slowest": "3.6, 2.8, 2.1, 1.8"}}, "routes_in_r²SCAN+rVV10": {"barrier for hopping, in the easiest direction": "Routes of this height span the whole plane. On the corrected potential one of them has 2 moves, of 1.7 and 1.7 Å, and advances by (-1.6, -2.8) Å."}, "sites_and_saddles_in_r²SCAN+rVV10": {"lowest site": {"place": "the site above S", "nearest_neighbours_A": "1 S at 2.16", "height_over_the_clean_slab's_outermost_atom_A": 2.17, "most_displaced_atom_of_the_slab": "Mo, by 0.03 Å", "adatom's_Bader_charge_e": 0.57, "adatom's_Hirshfeld_moment_muB": 1.15, "cell's_moment_muB": 2.0, "highest_filled_and_lowest_empty_level_at_the_sampled_k_points_from_the_vacuum_eV": {"r²SCAN+rVV10": [-5.23, -4.19], "HSE06+D3(BJ)": [-5.36, -3.99]}, "atoms_around_the_adatom_A": "Si 0.00 0.00 0.00; S 0.00 0.00 -2.16; S 1.58 2.75 -2.17; S -1.58 2.75 -2.17; S 3.18 0.00 -2.17; S -3.18 0.00 -2.17; S -1.59 -2.75 -2.17; S 1.59 -2.75 -2.17; Mo 0.00 1.86 -3.73; Mo 1.61 -0.93 -3.73; Mo -1.61 -0.93 -3.73"}, "saddle of the hop": {"energy_over_the_lowest_site_eV": 0.236, "place": "0.8 Å from a bond's middle", "nearest_neighbours_A": "1 S at 2.25, 1 S at 2.45", "height_over_the_clean_slab's_outermost_atom_A": 1.83, "most_displaced_atom_of_the_slab": "S, by 0.09 Å", "adatom's_Bader_charge_e": 0.74, "adatom's_Hirshfeld_moment_muB": 0.22, "highest_filled_and_lowest_empty_level_at_the_sampled_k_points_from_the_vacuum_eV": {"r²SCAN+rVV10": [-4.64, -4.26], "HSE06+D3(BJ)": [-4.69, -4.0]}, "adatom's_rough_share_of_the_motion_along_the_path": 0.93, "atoms_around_the_adatom_A": "Si 0.00 0.00 0.00; S 0.64 -1.20 -1.79; S -0.88 1.45 -1.77; S 2.28 1.52 -1.84; S -2.50 -1.25 -1.83; Mo 0.70 0.63 -3.41; Mo -0.93 -2.16 -3.39"}, "other site 1": {"energy_over_the_lowest_site_eV": 0.169, "place": "0.8 Å from the site above Mo", "nearest_neighbours_A": "2 S at 2.26", "height_over_the_clean_slab's_outermost_atom_A": 1.71, "most_displaced_atom_of_the_slab": "S, by 0.09 Å", "adatom's_Bader_charge_e": 0.88, "adatom's_Hirshfeld_moment_muB": 0.09, "highest_filled_and_lowest_empty_level_at_the_sampled_k_points_from_the_vacuum_eV": {"r²SCAN+rVV10": [-4.66, -4.26]}, "atoms_around_the_adatom_A": "Si 0.00 0.00 0.00; S 0.88 1.29 -1.63; S -0.68 -1.40 -1.63; S -2.35 1.36 -1.71; S 2.46 -1.42 -1.70; Mo -0.76 0.44 -3.24; Mo 2.46 0.37 -3.28; Mo 0.91 -2.31 -3.28"}}, "in_the_other_searches": {"rev-vdW-DF2": {"lowest site": {"place": "the site above S", "nearest_neighbours_A": "1 S at 2.19", "size_of_the_adatom's_moment_muB": 1.14}, "saddle of the easiest hop": {"place": "0.4 Å from a bond's middle", "nearest_neighbours_A": "1 S at 2.19", "size_of_the_adatom's_moment_muB": 0.09}}, "PBEsol": {"lowest site": {"place": "0.7 Å from the site above Mo", "nearest_neighbours_A": "1 S at 2.24, 1 S at 2.25, 1 S at 3.05, 1 Mo at 3.25", "size_of_the_adatom's_moment_muB": 0.0}}}, "clean_surface": {"band_edges_on_a_Γ_centred_3x3_mesh_from_the_vacuum_eV": {"r²SCAN+rVV10": [-6.16, -4.39], "HSE06+D3(BJ)": [-6.38, -4.23]}, "the_same_at_the_k_points_of_the_adatom's_runs,_which_can_miss_the_edges": {"r²SCAN+rVV10": [-6.16, -4.21], "HSE06+D3(BJ)": [-6.42, -4.01]}}, "free_atom": {"moment_muB": {"r²SCAN+rVV10": 2.0, "rev-vdW-DF2": 2.0, "PBEsol": 2.0, "HSE06+D3(BJ)": 2.0}}, "notes_on_the_results": {"doubts": ["The search in rev-vdW-DF2 ended with a site or path that DFT hadn't converged and that might change a barrier.", "In r²SCAN+rVV10 and rev-vdW-DF2 the spin differs between a site and its saddle. The barrier assumes that it changes freely, and a crossing of the two states elsewhere on the path could lie higher.", "The methods give the adatom unlike spins at its lowest site, with 1.1 μB in r²SCAN+rVV10, 1.1 μB in rev-vdW-DF2, 0.0 μB in PBEsol and 1.2 μB in HSE06+D3(BJ)."]}, "run_times": ["r²SCAN+rVV10 scan of a sheet's lattice constant in the DFT code (3 atoms): 13 s on 8 vCPUs (AMD EPYC).", "r²SCAN+rVV10 relaxation of a clean slab (48 atoms): 111 s on 16 vCPUs (AMD EPYC).", "search for sites and paths on the learned potential PET-MAD-S v1.6.0 (49 atoms): 65 s on 8 vCPUs (AMD EPYC).", "r²SCAN+rVV10 single points that steer the search in the DFT code, 5 runs (49 atoms): 38 to 208 s each on 16 vCPUs (AMD EPYC, AMD EPYC 9R45, Intel Xeon).", "search for sites and paths on the learned potential PET-MAD-S v1.6.0, corrected to the DFT points so far, 11 runs (49 atoms): 53 to 293 s each on 8 vCPUs (AMD EPYC, Intel Xeon).", "r²SCAN+rVV10 points that settle a minimum, and its search for lower states, in the DFT code, 2 runs (49 atoms): 277 to 372 s each on 16 vCPUs (AMD EPYC 9R45, Intel Xeon).", "r²SCAN+rVV10 points that settle a saddle, and its search for lower states, in the DFT code (49 atoms): 899 s on 16 vCPUs (Intel Xeon).", "r²SCAN+rVV10 single point of a clean slab, with the search for lower states, in the DFT code (48 atoms): 105 s on 16 vCPUs (AMD EPYC).", "r²SCAN+rVV10 states of a free atom in the DFT code (1 atoms): 172 s on 8 vCPUs (AMD EPYC).", "r²SCAN+rVV10 single point of a clean slab, for its band edges, in the DFT code (48 atoms): 6 s on one H200.", "r²SCAN+rVV10 single points for the adatom's vibrations in the DFT code, 2 runs (49 atoms): 231 to 372 s each on 16 vCPUs (AMD EPYC 9755, Intel Xeon).", "rev-vdW-DF2 scan of a sheet's lattice constant in the DFT code (3 atoms): 16 s on 8 vCPUs (AMD EPYC).", "rev-vdW-DF2 relaxation of a clean slab, 2 runs (48 atoms): 12 to 43 s each on 16 vCPUs (AMD EPYC).", "rev-vdW-DF2 single point of a clean slab, with the search for lower states, in the DFT code (48 atoms): 37 s on 16 vCPUs (AMD EPYC).", "rev-vdW-DF2 states of a free atom in the DFT code (1 atoms): 184 s on 8 vCPUs (AMD EPYC).", "rev-vdW-DF2 points that settle a minimum, and its search for lower states, in the DFT code, 3 runs (49 atoms): 128 to 220 s each on 16 vCPUs (AMD EPYC, Intel Xeon 6975P-C).", "rev-vdW-DF2 points that settle a saddle, and its search for lower states, in the DFT code, 3 runs (49 atoms): 484 to 2,592 s each on 16 vCPUs (Intel Xeon).", "rev-vdW-DF2 single points that steer the search in the DFT code (49 atoms): 323 s on 16 vCPUs (AMD EPYC 9755).", "PBEsol scan of a sheet's lattice constant in the DFT code (3 atoms): 12 s on 8 vCPUs (AMD EPYC).", "PBEsol relaxation of a clean slab, 2 runs (48 atoms): 7 to 41 s each on 16 vCPUs (AMD EPYC).", "PBEsol single point of a clean slab, with the search for lower states, in the DFT code (48 atoms): 29 s on 16 vCPUs (AMD EPYC).", "PBEsol states of a free atom in the DFT code (1 atoms): 39 s on 8 vCPUs (AMD EPYC).", "PBEsol points that settle a minimum, and its search for lower states, in the DFT code, 2 runs (49 atoms): 143 to 272 s each on 16 vCPUs (AMD EPYC 9755, Intel Xeon).", "PBEsol points that settle a saddle, and its search for lower states, in the DFT code, 5 runs (49 atoms): 91 to 2,188 s each on 16 vCPUs (AMD EPYC, Intel Xeon).", "PBEsol single points that steer the search in the DFT code (49 atoms): 71 s on 16 vCPUs (Intel Xeon).", "HSE06+D3(BJ) single point of a clean slab, with the search for lower states, in the DFT code (48 atoms): 26 s on one H100.", "HSE06+D3(BJ) states of a free atom in the DFT code (1 atoms): 82 s on 8 vCPUs (AMD EPYC).", "HSE06+D3(BJ) single point of a clean slab, for its band edges, in the DFT code (48 atoms): 9 s on one H100.", "HSE06+D3(BJ) single points, with the search for lower states, in the DFT code (49 atoms): 2,755 s on 32 vCPUs (AMD EPYC 9755)."]}